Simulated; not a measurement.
{"formula": "SbO(AsO4)", "space_group": "P2_12_12_1", "property": "point defect", "of": {"defect": "Cl on O's site", "site": ["O", "4a", 0.0503, 0.5011, 0.9675]}, "method": {"name": "HSE06 supercell at one k-point, with the atoms held where r²SCAN left them after a search in PBEsol, and corrected for its size", "program": "VASP 6.6.1, with our DFT code for the band gap and the permittivities, and pydefect 0.10.1 for the correction", "known_error": "Twenty donors' levels were 0.13 eV from measured ones on average, but the eight deeper than 0.1 eV were 0.3 off and the worst 1.2."}, "notes": ["VASP then ran HSE06 on three of the defect's structures and on the perfect cell, with the atoms held. Those are the states that were stable in r²SCAN or might become so, and the hybrid hasn't tested any other charge. The valence-band top is the perfect cell's highest level, moved by r²SCAN's step from its k-point to the true top, and the gap of 4.0 eV is HSE06's by our DFT code. These values leave out spin–orbit coupling, which hardly changes the ground state's gap.", "Only the nearest neighbours are listed, so longer bonds may be left out.", "The remaining notes are on the crystal's structure and ground state.", "The gap in r²SCAN is typically 20 to 30% too narrow, by our tests."], "caution": "Some of these results are doubtful; see the notes after them.", "values": {"host_band_gap_eV": 3.97, "stable_charges": [1, -1], "transition_levels": [{"charges": "+1/-1", "above_valence_band_eV": 2.85, "below_conduction_band_eV": 1.12}]}, "structure": {"cell": {"a": 4.923, "b": 8.789, "c": 9.215}, "sites": [["Sb", "4a", 0.1171, 0.152, 0.3972], ["As", "4a", 0.1069, 0.5291, 0.7879], ["O", "4a", 0.0503, 0.5011, 0.9675], ["O", "4a", 0.0797, 0.8243, 0.0283], ["O", "4a", 0.1778, 0.6123, 0.2454], ["O", "4a", 0.1869, 0.0201, 0.8061], ["O", "4a", 0.2226, 0.706, 0.7494]], "relaxed_in": "r²SCAN", "starting_structure": "a calculated one from the Materials Project"}, "ground_state": {"method": "r²SCAN", "program": "our DFT code", "energy_above_hull_meV_per_atom": 0, "magnetic_order": "none"}, "notes_on_the_results": {"notes": ["Charges from +1 to −1 were calculated, in a supercell of 56 atoms whose images lie 9.8 Å apart. There, at one mean-value k-point, away from Γ, VASP relaxed 15 defect structures with PBEsol, and then, with r²SCAN, the best at each charge that the defect held. A relaxation stops, often at its first step in the second functional, once it is predicted to gain under 4 meV more in the first or 8 meV in the second, and that gain is counted. One that runs out of steps may have up to 50 meV left. The size correction (after Kumagai and Oba) uses a static permittivity of 6.5 to 8.4 by axis. Of three sites it is on the one that is lowest at a charge of +1, by 0.15 and 0.23 eV in PBEsol. Its other charges were started only there, and on another site its levels may differ. Of the five sites that O has, only three were calculated.", "As the Fermi level rises through the gap, the defect's charge goes from +1 to −1. (+1/−1) lies 2.85 eV above the valence-band top and 1.12 eV below the conduction-band bottom. It takes more than one electron at once (negative U), and there the charge 0 lies 0.33 eV higher.", "Counting from the valence-band top, the study from r²SCAN's energies, in the same gap, has (+1/−1) at 2.83 eV.", "At a charge of +1, it has 1 As at 2.19 Å and 1 Sb at 2.59 Å, where O had 1 As at 1.70 Å and 1 Sb at 2.00 Å, and lies 0.6 Å off the site. At a charge of −1, it has 1 Sb at 2.31 Å and 2 O at 2.73 to 2.80 Å, where O had 1 As at 1.70 Å, 1 Sb at 2.00 Å and 2 O at 2.64 to 2.75 Å (of which 1 As is now 3.48 Å away), and lies 0.5 Å off the site, and one As atom has moved 1.7 Å away from the defect's site.", "HSE06 often makes so wide a gap too narrow, by a few tenths of an eV or, in the widest, by over 2 eV, so levels may lie further from one edge or both than is given, and one just inside the true gap may be missed.", "The remaining notes are on the crystal's structure and ground state.", "Only estimates put some other structures of this formula higher, so one may still be lower. They rest partly on a stored DFT result in our DFT code's r²SCAN+rVV10, shifted by a fit to the scale of our DFT code's r²SCAN, and partly on a structure that a learned potential relaxed, and DFT didn't."]}, "run_times": {"this_property": ["Our DFT code, r²SCAN single point (28 atoms, 24 k-points): 16 s on 4 vCPUs (AMD EPYC).", "Our DFT code, HSE06 single point with band energies (28 atoms, 45 k-points, bands at 1 k-point): 3.5 min on 16 vCPUs (AMD EPYC).", "Our DFT code, r²SCAN single point with band energies (28 atoms, 54 k-points, bands at 4 k-points): 37 s on 4 vCPUs (AMD EPYC).", "Our DFT code, r²SCAN DFPT Γ-point phonons, permittivity and Born charges with their ground state (28 atoms, 54 k-points, further k-points of its own for the field's response): 2.5 min on 16 vCPUs (AMD EPYC).", "pydefect, finite-size charge corrections, 16 runs: 2 to 3 s each on 4 vCPUs (AMD EPYC), summing to 44 s.", "Its runs, timed or not, include those on the perfect crystal, and the semilocal search for the defect's structures."]}}